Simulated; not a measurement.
{"formula": "BaMg3Au2", "space_group": "P6/mmm", "property": "electric field gradients and quadrupole couplings", "method": {"name": "r²SCAN", "program": "dft", "known_error": "These runs use's own PAW data, which differ from the ground state's."}, "notes": ["The gradients are for atoms at rest. Vzz is the tensor's principal value of largest size. A coupling is the size of eQVzz/h, for the isotope's tabulated quadrupole moment Q (Stone, IAEA, INDC(NDS)-0833, 2021). A site's number counts its element's sites in the structure's order.", "Spin–orbit coupling is left out, which can move the gradients at and beside Au. In our tests it moved some heavy elements' by next to nothing, and Bi's in Bi₂Se₃ by over half."], "caution": "Some of these results are doubtful; see the notes after them.", "values": {"sites": {"Ba1": {"Vzz_1e21_V_per_m2": 10.1, "asymmetry": 0.0, "isotope": "137Ba", "quadrupole_coupling_size_MHz": 57.8, "highest_NQR_line_MHz": 28.9}, "Ba2": {"Vzz_1e21_V_per_m2": 0.49, "asymmetry": 0.0, "isotope": "137Ba", "quadrupole_coupling_size_MHz": 2.8, "highest_NQR_line_MHz": 1.4}, "Mg1": {"Vzz_1e21_V_per_m2": -1.09, "asymmetry": 0.79, "isotope": "25Mg", "quadrupole_coupling_size_MHz": 5.22, "highest_NQR_line_MHz": 1.43}, "Mg2": {"Vzz_1e21_V_per_m2": 1.46, "asymmetry": 0.1, "isotope": "25Mg", "quadrupole_coupling_size_MHz": 7.01, "highest_NQR_line_MHz": 2.1}, "Au": {"Vzz_1e21_V_per_m2": 18.1, "asymmetry": 0.03, "Vzz_axis": "at right angles to c", "isotope": "197Au", "quadrupole_coupling_size_MHz": 240, "highest_NQR_line_MHz": 120}}}, "structure": {"cell": {"a": 10.658, "c": 4.464}, "sites": [["Ba", "1a", 0, 0, 0], ["Ba", "2d", "1/3", "2/3", 0.5], ["Mg", "3f", 0.5, 0, 0], ["Mg", "6k", 0.2985, 0, 0.5], ["Au", "6l", 0.1898, 0.3796, 0]], "relaxed_in": "r²SCAN", "starting_structure": "a calculated one from the Alexandria database"}, "ground_state": {"method": "r²SCAN", "program": "dft", "energy_above_hull_meV_per_atom": 19, "magnetic_order": "none"}, "notes_on_the_results": {"notes": ["Among the atoms of Au, Vzz lies along 3 different directions.", "By Löwdin's projections in the DFT code, Au's d orbitals hold 9.80 electrons, and dxy + dx²−y² − (dxz + dyz)/2 − dz² is +0.01, with z along the axis of Vzz. These counts move charge from anions to cations, so they compare only between sites with like neighbours, and to about 0.03 electron. A positive imbalance makes Vzz more positive, but uneven p orbitals, which aren't counted, often outweigh it.", "The gradient at Au is less sure than the known error says. Those of linear gold(I) were 11 to 38% too small, and those of square-planar gold(III) up to 1.9 mm/s off, most of all where the measured one is near zero.", "At Ba1, Ba2, Mg1 and Mg2, a coarser mesh of k-points may change the gradient by up to a quarter, or by 0.04 × 10²¹ V/m² where it is small."]}, "run_times": {"this_property": ["r²SCAN single point with electric field gradients (18 atoms, 504 k-points): 3.5 min on 4 vCPUs (Intel Xeon).", "r²SCAN single point with electric field gradients on a coarser k-mesh as a check (18 atoms, 275 k-points): 1.7 min on 4 vCPUs (Intel Xeon).", "r²SCAN single point (18 atoms, 275 k-points): 13 s on 16 vCPUs (AMD EPYC).", "Together these used 24 vCPU-minutes."]}}